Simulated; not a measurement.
{"formula": "Ti2SnC", "space_group": "P6_3/mmc", "property": "relaxed structure and ground state", "method": {"name": "optB88-vdW", "program": "VASP 6.6.1", "in_general": "The crystal is relaxed with density functional theory in VASP, a plane-wave PAW code, using optB88-vdW, a nonlocal van der Waals functional, with spin. DFT starts from a learned potential's guess (PET-MAD or PET-OMat) where that lies near the starting structure, and from the starting structure too where the guess goes far. A few collinear magnetic orders are tried wherever a moment survives, and the relaxation keeps the starting symmetry unless such an order lowers it. All this is at 0 K, for perfectly ordered crystals, without zero-point energy, spin–orbit coupling or a Hubbard U. VASP gives the energies, forces and stresses, and our own optimiser moves the atoms and the cell, with the stress corrected for the finite cutoff."}, "values": {"volume_Å3_per_atom": 14.98, "density_g_per_cm3": 6.28, "formation_energy_eV_per_atom": -0.771, "band_gap_eV": 0.0, "magnetic_order": "none"}, "structure": {"cell": {"a": 3.176, "c": 13.715}, "sites": [["Ti", "4f", "1/3", "2/3", 0.581], ["Sn", "2c", "1/3", "2/3", 0.25], ["C", "2a", 0, 0, 0]], "relaxed_in": "optB88-vdW", "starting_structure": "a calculated one from the Materials Project", "before_relaxation": {"space_group": "P6_3/mmc", "cell": {"a": 3.17, "c": 13.695}, "sites": [["Ti", "4f", "1/3", "2/3", 0.5813], ["Sn", "2c", "1/3", "2/3", 0.25], ["C", "2a", 0, 0, 0]]}}, "notes_on_the_results": {"notes": ["Relaxed Ti₂SnC: space group P6_3/mmc, 8 atoms in the primitive cell, 14.98 Å³ per atom, 6.28 g/cm³", "Neighbours: Ti has 3 C at 2.14 Å, 9 Ti (3 at 2.88 and 6 at 3.18 Å) and 3 Sn at 2.96 Å. Sn has 6 Ti at 2.96 Å and 6 Sn at 3.18 Å [anticuboctahedron]. C has 6 Ti at 2.14 Å [CTi₆ octahedron, angles 84 to 96°].", "Formation energy: −0.771 eV per atom, from hcp Ti (space group P6_3/mmc), grey Sn (space group Fd-3m) and graphite (space group P6_3/mmc).", "Magnetism: no moments. No lower state came from starting with parallel spins.", "Band gap (optB88-vdW): none, so it is a metal. The density of states at the Fermi level, averaged over about 0.1 eV, is 0.46 per eV per atom."]}, "run_times": {"this_calculation": ["VASP, optB88-vdW single point, 4 runs (8 atoms): from 48 s (300 k-points, light settings) to 76 s (300 k-points, spin-polarised, light settings) on 16 vCPUs, summing to 4.2 min.", "The learned potential PET-OMat, finite-difference Hessian to precondition DFT's relaxation (8 atoms): 12 s on 4 vCPUs (AMD EPYC).", "VASP, optB88-vdW relaxation (8 atoms, 300 k-points, 4 steps): 3.5 min on 16 vCPUs (AMD EPYC).", "VASP, optB88-vdW single point with band energies (8 atoms, 432 k-points, bands at 114 k-points): 3.0 min on 16 vCPUs (Intel Xeon).", "Together these used 2.9 vCPU-hours."]}}